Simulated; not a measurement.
{"formula": "Zr5Ru4Au", "space_group": "P4/mmm", "property": "relaxed structure and formation energy", "method": {"name": "r²SCAN", "program": "dft", "known_error": "On alloys and other crystals with few anions or none in our tests, it missed measured formation enthalpies by 0.05 eV per atom and volumes by 1.5% on average. Its competing phases and elements may have used any of our builds. Put on one zero, their energies agreed within 0.13 meV per atom in nine of ten, but about one magnetic run in fifty ended in another state."}, "notes": ["A learned potential took the relaxation's first steps, and DFT finished it. No distortion of lower symmetry was looked for, except any that an order of spins or orbitals brings, so the crystal may be unstable against one.", "The values with spin–orbit coupling rest on a further run, with no atom moved. All the others leave it out.", "The hull is built from a list of measured and predicted phases of these elements, in the same method. Most of those were relaxed by a learned potential and then loosely by DFT, which in a few left the potential's cell as it was.", "In our tests the cohesive energies of 22 transition metals missed by 0.4 eV per atom on average, and a compound carries its elements' errors in proportion.", "The states at the Fermi level are averaged over about 0.1 eV.", "A label such as Zr1 counts that element's sites, in the structure's order.", "The formation energy is relative to ω-Zr (lower in r²SCAN than its usual form), hcp Ru and fcc Au.", "Our list of phases has no other structure of this formula, so none was compared."], "structure": {"cell": {"a": 3.243, "c": 16.983}, "sites": [["Zr", "1a", 0, 0, 0], ["Zr", "2g", 0, 0, 0.1933], ["Zr", "2g", 0, 0, 0.3871], ["Ru", "2h", 0.5, 0.5, 0.0962], ["Ru", "2h", 0.5, 0.5, 0.2899], ["Au", "1d", 0.5, 0.5, 0.5]], "relaxed_in": "r²SCAN", "before_relaxation": {"source": "a calculated one from the Alexandria database", "space_group": "P4/mmm", "cell": {"a": 3.256, "c": 17.122}, "sites": [["Zr", "1a", 0, 0, 0], ["Zr", "2g", 0, 0, 0.1933], ["Zr", "2g", 0, 0, 0.3872], ["Ru", "2h", 0.5, 0.5, 0.0964], ["Ru", "2h", 0.5, 0.5, 0.2898], ["Au", "1d", 0.5, 0.5, 0.5]]}}, "values": {"formation_energy_eV_per_atom": -0.666, "energy_above_hull_meV_per_atom": 30, "cohesive_energy_eV_per_atom": 6.37, "band_gap_eV": 0.0, "states_at_fermi_level_per_eV_per_atom": 0.41, "unenhanced_sommerfeld_coefficient_mJ_per_K2_per_mol_of_atoms": 0.98, "density_g_per_cm3": 9.83, "volume_Å3_per_atom": 17.86, "magnetic_order": "none", "formation_energy_with_spin_orbit_eV_per_atom": -0.672, "band_gap_with_spin_orbit_eV": 0.0, "states_at_fermi_level_with_spin_orbit_per_eV_per_atom": 0.4, "dimensions_of_bonding": 3, "is_polar": false, "nearest_neighbours_Å": {"Zr–Ru": 2.82, "Zr–Au": 2.99}, "neighbours": {"Zr1": "8 Ru at 2.82 Å and 6 Zr (4 at 3.24 and 2 at 3.28 Å)", "Zr2": "8 Ru at 2.82 Å and 6 Zr (4 at 3.24, 1 at 3.28 and 1 at 3.29 Å)", "Zr3": "4 Ru at 2.83 Å, 4 Au at 2.99 Å and 5 Zr (4 at 3.24 and 1 at 3.29 Å)", "Ru1": "8 Zr at 2.82 Å and 6 Ru (4 at 3.24, 1 at 3.27 and 1 at 3.29 Å)", "Ru2": "8 Zr (4 at 2.82 and 4 at 2.83 Å) and 5 Ru (4 at 3.24 and 1 at 3.29 Å)", "Au": "8 Zr at 2.99 Å and 4 Au at 3.24 Å"}, "shortest_distances_of_other_pairs_Å": {"Ru–Au": 3.57}, "lowest_mixture_of_other_formulas": [{"formula": "ZrRu", "space_group": "Pm-3m", "share_of_atoms": 0.8, "formation_energy_eV_per_atom": -0.72, "structure_is_from": "the Materials Project"}, {"formula": "ZrAu", "space_group": "P4/nmm", "share_of_atoms": 0.2, "formation_energy_eV_per_atom": -0.599, "structure_is_by_analogy": true}], "energy_above_that_mixture_meV_per_atom": 30}, "notes_on_the_results": {"notes": ["No lower state came from starting with parallel or opposed spins."]}, "run_times": {"relaxation_and_ground_state": ["The learned potential PET-MAD, first guess at the structure, which DFT may not use (10 atoms): 15 s on 4 vCPUs (AMD EPYC).", "r²SCAN single point, 7 runs (10 atoms): from 8 s (256 k-points, light settings) to 32 s (256 k-points, spin-polarised, light settings) on 4 vCPUs (AMD EPYC), summing to 2.0 min.", "r²SCAN single point, 4 runs (20 atoms, 128 k-points, spin-polarised, light settings): 10 to 17 s each on 16 vCPUs (AMD EPYC), summing to 57 s.", "r²SCAN relaxation (10 atoms, 256 k-points, 5 steps): 12 s on 16 vCPUs (AMD EPYC).", "r²SCAN single point with band energies (10 atoms, 288 k-points, bands at 141 k-points): 10 s on 16 vCPUs (AMD EPYC).", "r²SCAN single point with density of states (10 atoms, 98 k-points, 784-point k-mesh for the density of states): 16 s on 4 vCPUs (AMD EPYC).", "r²SCAN+SOC single point with density of states (10 atoms, 98 k-points, 784-point k-mesh for the density of states): 15 s on 16 vCPUs (AMD EPYC).", "Together these used 35 vCPU-minutes."]}}